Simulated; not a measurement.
{"formula": "Rb3Ta2AsS11", "space_group": "Cc", "property": "relaxed structure and ground state", "method": {"name": "vdW-DF3-opt2", "program": "VASP 6.6.1", "in_general": "The crystal is relaxed with density functional theory in VASP, a plane-wave PAW code, using vdW-DF3-opt2, a nonlocal van der Waals functional, with spin. DFT starts from a learned potential's guess (PET-MAD or PET-OMat) where that lies near the starting structure, and from the starting structure too where the guess goes far. A few collinear magnetic orders are tried wherever a moment survives, and the relaxation keeps the starting symmetry unless such an order lowers it. All this is at 0 K, for perfectly ordered crystals, without zero-point energy, spin–orbit coupling or a Hubbard U. VASP gives the energies, forces and stresses, and our own optimiser moves the atoms and the cell, with the stress corrected for the finite cutoff."}, "structure": {"cell": {"a": 14.447, "b": 12.728, "c": 9.546, "beta": 99.31}, "sites": [["Rb", "4a", 0, 0.0669, 0], ["Rb", "4a", 0.1167, 0.4186, 0.7572], ["Rb", "4a", 0.2472, 0.0768, 0.6678], ["Ta", "4a", 0.2, 0.2309, 0.2765], ["Ta", "4a", 0.384, 0.2943, 0.0889], ["As", "4a", 0.4656, 0.1582, 0.8245], ["S", "4a", 0.0325, 0.1672, 0.6787], ["S", "4a", 0.0948, 0.3073, 0.0739], ["S", "4a", 0.1181, 0.3431, 0.4307], ["S", "4a", 0.1314, 0.0822, 0.3305], ["S", "4a", 0.2025, 0.2096, 0.0185], ["S", "4a", 0.2974, 0.4598, 0.0351], ["S", "4a", 0.3049, 0.4068, 0.2438], ["S", "4a", 0.3323, 0.2515, 0.4743], ["S", "4a", 0.3666, 0.1668, 0.3001], ["S", "4a", 0.3989, 0.3186, 0.8343], ["S", "4a", 0.3974, 0.1035, 0.0158]], "relaxed_in": "vdW-DF3-opt2", "starting_structure": "a measured one from the Crystallography Open Database", "before_relaxation": {"space_group": "Cc", "cell": {"a": 14.44, "b": 12.801, "c": 9.569, "beta": 99.29}, "sites": [["Rb", "4a", 0, 0.0663, 0], ["Rb", "4a", 0.1193, 0.4194, 0.7569], ["Rb", "4a", 0.2507, 0.0773, 0.6703], ["Ta", "4a", 0.2014, 0.2295, 0.277], ["Ta", "4a", 0.3872, 0.2915, 0.0916], ["As", "4a", 0.4683, 0.1561, 0.8298], ["S", "4a", 0.0332, 0.1669, 0.6801], ["S", "4a", 0.0978, 0.3037, 0.073], ["S", "4a", 0.1197, 0.3425, 0.4296], ["S", "4a", 0.1335, 0.0831, 0.33], ["S", "4a", 0.2045, 0.2077, 0.0213], ["S", "4a", 0.3, 0.4543, 0.0349], ["S", "4a", 0.306, 0.4042, 0.241], ["S", "4a", 0.3334, 0.2501, 0.4741], ["S", "4a", 0.3675, 0.1667, 0.303], ["S", "4a", 0.4019, 0.3134, 0.838], ["S", "4a", 0.4046, 0.1026, 0.0206]]}}, "values": {"volume_Å3_per_atom": 25.47, "density_g_per_cm3": 4.01, "formation_energy_eV_per_atom": -0.914, "band_gap_eV": 1.75, "least_direct_gap_eV": 1.82, "magnetic_order": "none"}, "measured": ["Measured at 100 K: a = 14.440 Å, b = 12.801 Å, c = 9.569 Å and β = 99.29° (Bera et al., Journal of the American Chemical Society, 2008; COD 4101694). The relaxed volume is 0.8% smaller. In the measured cell, the relaxed fractional coordinates put every atom within 0.08 Å of its measured place."], "notes_on_the_results": {"notes": ["Relaxed Rb₃Ta₂AsS₁₁: space group Cc, 34 atoms in the primitive cell, 25.47 Å³ per atom, 4.01 g/cm³", "Neighbours: Rb1 has 11 S at 3.29 to 3.99 Å and 1 Ta at 4.00 Å [1 more S at 4.20 Å]. Rb2 has 11 S at 3.27 to 3.94 Å and 1 As at 3.86 Å [1 more S at 4.22 Å]. Rb3 has 10 S at 3.19 to 3.96 Å and 1 As at 3.43 Å [2 more S at 4.31 to 4.33 Å]. Ta1 has 7 S at 2.23 to 2.75 Å [distorted TaS₇ pentagonal bipyramid]. Ta2 has 7 S at 2.23 to 2.81 Å [distorted TaS₇ pentagonal bipyramid]. As has 3 S (2 at 2.27 and 1 at 2.32 Å) and 2 Rb at 3.43 and 3.86 Å. S1 and S4 have 1 Ta at 2.23 Å and 4 Rb at 3.19 to 3.46 Å. S2 has 1 S at 2.12 Å, 1 Ta at 2.46 Å (S–S–Ta 65°) and 3 Rb (1 at 3.38, 1 at 3.40 and 1 at 3.89 Å). S3 has 1 As at 2.27 Å, 1 Ta at 2.48 Å (As–S–Ta 105°) and 2 Rb at 3.27 and 3.45 Å. S5 has 1 S at 2.12 Å, 2 Ta at 2.48 and 2.81 Å and 4 Rb at 3.42 to 3.93 Å. S6 and S8 have 1 S at 2.09 to 2.11 Å, 1 Ta at 2.46 to 2.47 Å (S–S–Ta 65 to 66°) and 2 Rb at 3.26 to 3.45 Å. S7 and S9 have 1 S at 2.09 to 2.11 Å, 2 Ta at 2.47 to 2.75 Å and 2 Rb at 3.44 to 3.86 Å. S10 and S11 have 1 As at 2.27 to 2.32 Å, 1 Ta at 2.49 to 2.54 Å (As–S–Ta 89 to 92°) and 3 Rb at 3.61 to 3.99 Å. The shortest Ta–Ta distance is 3.53 Å.", "Formation energy: −0.914 eV per atom, from bcc Rb (space group Im-3m), bcc Ta (space group Im-3m), grey As (space group R-3m) and orthorhombic S₈ (space group Fddd).", "Magnetism: no moments survive from a start with parallel spins.", "Band gap (vdW-DF3-opt2): 1.75 eV, indirect, from Γ to a point near k = (0.86, 0, −0.58). The least direct gap is 1.82 eV, at a point near k = (0.7, 0.03, 0.41). Here k is in the reciprocal axes of the conventional cell."]}, "run_times": {"this_calculation": ["The learned potential PET-MAD, first guess at the structure, which DFT may not use (34 atoms): 19 s on 4 vCPUs (AMD EPYC).", "VASP, vdW-DF3-opt2 single point, 2 runs (34 atoms): 2.3 min (9 k-points, spin-polarised, light settings) and 3.5 min (24 k-points) on 32 vCPUs (Intel Xeon).", "The learned potential PET-OMat, finite-difference Hessian to precondition DFT's relaxation (34 atoms): 14 s on 4 vCPUs (Intel Xeon).", "VASP, vdW-DF3-opt2 relaxation (34 atoms, 9 k-points, 5 steps): 9.7 min on 32 vCPUs (Intel Xeon).", "VASP, vdW-DF3-opt2 single point with band energies (34 atoms, 12 k-points, bands at 148 k-points): 29 min on 32 vCPUs (AMD EPYC).", "Together these used 24 vCPU-hours."]}}